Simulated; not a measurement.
{"formula": "CsTlPuTe3", "space_group": "P2_1/m", "property": "a calculation that gave no result", "of": {"calculation": "a calculation of field gradients", "settings": {"element": "Cs", "spin_orbit": false}}, "method": {"name": "a calculation of field gradients, for the crystal as relaxed in r²SCAN+rVV10", "program": "dft"}, "notes": ["The remaining notes are on the crystal's structure and ground state.", "A partly filled 5f shell has several states in r²SCAN, and a calculation can end in one that is up to 0.1 eV per atom above the lowest, with another gap and another ranking of the magnetic orders. In our tests, r²SCAN's volumes for metals with moments on plutonium ran from 6% too small to 10% too large.", "The ground state's moments on plutonium are the spins alone, without the orbital moments that spin–orbit coupling brings. The real moments on plutonium, and their order, may be quite different, and in many such metals they vanish.", "DFT can miss strong correlation in the 5f bands of plutonium, so the real states at the Fermi level may be quite different.", "r²SCAN+rVV10 can give a metal moments that are too large, or that the real one lacks, and can choose the wrong order."], "caution": "The crystal's structure or ground state is in some doubt; see the notes after the results.", "structure": {"cell": {"a": 10.357, "b": 4.454, "c": 10.697, "beta": 105.66}, "sites": [["Cs", "2e", 0.1818, 0.25, 0.2239], ["Tl", "2e", 0.1174, 0.25, 0.5526], ["Pu", "2e", 0.6478, 0.25, 0.1568], ["Te", "2e", 0.1418, 0.25, 0.8422], ["Te", "2e", 0.561, 0.25, 0.8567], ["Te", "2e", 0.6785, 0.25, 0.4501]], "relaxed_in": "r²SCAN+rVV10", "starting_structure": "a calculated one from the Alexandria database"}, "ground_state": {"method": "r²SCAN+rVV10", "program": "dft", "energy_above_hull_meV_per_atom": 66, "magnetic_order": "ferromagnetic", "kind_of_order_is_decided_in_this_method": false}, "notes_on_the_results": {"notes": ["It was stopped before it finished.", "The remaining notes are on the crystal's structure and ground state.", "The magnetic order is undecided, since an order that lay near or below parallel spins in rougher runs has no final run on this structure.", "A distortion to a lower symmetry strains the crystal by up to 0.5% and shifts atoms by up to 0.02 Å, which is averaged out in the structure that is given."]}, "run_times": {"this_calculation": ["r²SCAN+rVV10 single point with electric field gradients, unfinished (24 atoms, 200 k-points, spin-polarised): 5.0 h on 16 vCPUs (Intel Xeon)."]}}